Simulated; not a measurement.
{"formula": "Mn2ZnN", "space_group": "C2/m", "property": "electric field gradients and quadrupole couplings", "method": {"name": "r²SCAN", "program": "dft", "known_error": "In our tests on 74 crystals, none a known magnet or with a U, 83 quadrupole couplings lay typically 10% from the measured ones, but small ones can be far off, and in four salts with nearly degenerate d orbitals Fe's Mössbauer splittings were mostly 1.6 to 3 times too large."}, "notes": ["The gradients are for atoms at rest. Vzz is the tensor's principal value of largest size. A coupling is the size of eQVzz/h, for the isotope's tabulated quadrupole moment Q (Stone, IAEA, INDC(NDS)-0833, 2021).", "The gradients are those of the magnetic state, whose order, uneven filling of the orbitals or slight distortion can give a site a gradient or an asymmetry that the structure's symmetry forbids. Where it makes a site's atoms differ, the largest is given. An NQR line leaves out the hyperfine field of that order, which would split it.", "The remaining notes are on the crystal's structure and ground state.", "r²SCAN can give a metal moments that are too large, or that the real one lacks, and can choose the wrong order.", "r²SCAN's large moments on Mn made several metals' volumes over 5% too large in our tests."], "caution": "Some of these results are doubtful; see the notes after them.", "values": {"sites": {"Mn": {"Vzz_1e21_V_per_m2": 1.42, "asymmetry": 0.76, "Vzz_axis": "at 84° to its shortest bond (to N)", "isotope": "55Mn", "quadrupole_coupling_size_MHz": 11.3, "highest_NQR_line_MHz": 3.12}, "Zn": {"Vzz_1e21_V_per_m2": -4.7, "asymmetry": 0.36, "isotope": "67Zn", "quadrupole_coupling_size_MHz": 13.9, "highest_NQR_line_MHz": 4.06}, "N": {"Vzz_1e21_V_per_m2": 1.08, "asymmetry": 0.31, "isotope": "14N", "quadrupole_coupling_size_MHz": 0.534, "highest_NQR_line_MHz": 0.441}}}, "structure": {"cell": {"a": 4.843, "b": 2.997, "c": 6.767, "beta": 104.31}, "sites": [["Mn", "4i", 0.2275, 0, 0.6761], ["Zn", "2a", 0, 0, 0], ["N", "2d", 0, 0.5, 0.5]], "relaxed_in": "r²SCAN", "starting_structure": "a calculated one from the Alexandria database"}, "ground_state": {"method": "r²SCAN", "program": "dft", "energy_above_hull_meV_per_atom": 24, "magnetic_order": "antiferromagnetic"}, "notes_on_the_results": {"notes": ["By Löwdin's projections, Mn's d orbitals hold 5.61 electrons, and dxy + dx²−y² − (dxz + dyz)/2 − dz² is +0.03, with z along the axis of Vzz. These counts move charge from anions to cations, so they compare only between sites with like neighbours, and to about 0.03 electron. A positive imbalance makes Vzz more positive, but uneven p orbitals, which aren't counted, often outweigh it.", "At Zn and N, a coarser mesh of k-points may change the gradient by up to a quarter, or by 0.04 × 10²¹ V/m² where it is small.", "The remaining notes are on the crystal's structure and ground state.", "The crystal's relaxation began in space group R-3m with 4 atoms in the primitive cell, and didn't keep that symmetry.", "Another structure of this formula, one from OQMD in space group Cmcm, lies 7 meV per atom below the crystal."]}, "run_times": {"this_property": ["r²SCAN single point with electric field gradients, 2 runs (8 atoms, spin-polarised): 35 s (1,936 k-points) and 56 s (4,104 k-points) on 16 vCPUs (AMD EPYC).", "r²SCAN single point (8 atoms, 968 k-points, spin-polarised): 19 s on 16 vCPUs (AMD EPYC).", "Together these used 29 vCPU-minutes."]}}